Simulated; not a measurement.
{"formula": "PNF2", "space_group": "Cmc2_1", "property": "point defect", "of": {"defect": "interstitial Cu"}, "method": {"name": "r²SCAN+rVV10 supercell at one k-point, searched from several starting structures in PBEsol, relaxed in VASP, given its energies by single points in our DFT code, corrected for its size, and set against HSE06's band edges", "program": "VASP 6.6.1 for the supercells' structures, with our DFT code for their energies, our DFT code for the band edges and the permittivity, and pydefect 0.10.1 for the correction", "known_error": "Twenty-nine levels of Ti to Cu, nearly all in tetrahedral semiconductors, were 0.2 eV from measured ones on average, but both in gaps of over 3.5 eV were 0.8 too high; formation energies were 0.5 eV off for Schottky and Frenkel pairs, nearly all in halides, and a like calculation of neutral oxygen vacancies was 0.8 eV off. All those tests but the oxygen vacancies' had VASP's energies for the supercells, and not our DFT code's. The cells weren't relaxed again in our DFT code, which would usually change the energies only slightly."}, "notes": ["Charges from +3 to −1 were calculated, in a supercell of 64 atoms whose images lie 9.8 Å apart. There, at one mean-value k-point, away from Γ, VASP relaxed 14 defect structures with PBEsol, and then, with r²SCAN+rVV10, the best at each charge that the defect held. A relaxation stops, often at its first step in the second functional, once it is predicted to gain under 4 meV more in the first or 8 meV in the second, and that gain is counted. One that runs out of steps may have up to 50 meV left. The size correction (after Kumagai and Oba) uses a static permittivity of 2.6 to 4.9 by axis.", "The remaining notes are on the crystal's structure and ground state.", "The gap of a halide in r²SCAN+rVV10 is typically 25 to 35% too narrow, by our tests."], "caution": "Some of these results are doubtful; see the notes after them.", "values": {"host_band_gap_eV": 7.66, "stable_charges": [1, -1], "transition_levels": [{"charges": "+1/-1", "above_valence_band_eV": 3.83, "below_conduction_band_eV": 3.83}], "formation_energy_with_fermi_level_at_valence_band_top_eV": {"+2": -0.64, "+1": -0.76, "0": 3.77, "-1": 6.91}, "formation_energy_with_fermi_level_in_mid_gap_eV": 3.07, "growth_for_these_energies": {"favours_the_defect": "most", "chemical_potentials_from_elements_at_0_K_eV": {"Cu": -0.43}, "in_equilibrium_with": ["N₂ gas at 1000 K and 1 bar", "solid PF₅ from the Materials Project", "solid Cu₂P₇ from the Materials Project"]}}, "structure": {"cell": {"a": 8.373, "b": 5.143, "c": 4.907}, "sites": [["P", "4a", 0, 0.144, 0], ["N", "4a", 0, 0.0999, 0.3135], ["F", "8b", 0.1399, 0.3279, 0.9304]], "relaxed_in": "r²SCAN+rVV10", "starting_structure": "a calculated one from the Materials Project"}, "ground_state": {"method": "r²SCAN+rVV10", "program": "our DFT code", "energy_above_hull_meV_per_atom": 0, "magnetic_order": "none"}, "notes_on_the_results": {"notes": ["Aligned by the mean electrostatic potential, HSE06's valence-band top lies 0.71 eV below r²SCAN+rVV10's, and its conduction-band bottom 0.42 eV above r²SCAN+rVV10's, whose gap is 6.52 eV with the supercell's settings. Unless it is said below, a deep level stays put while those edges move, so its depth changes by that edge's shift.", "The formation energies and levels are from single points in our DFT code with r²SCAN+rVV10, at the same k-point, on the structures that VASP relaxed: the perfect cell's and the defect's at charges of +3, +2, +1, 0 and −1. The elements' energies are our DFT code's too, as the chemical potentials are. The structures, the spins and the orbitals that decide which states count are VASP's. So are r²SCAN's own gap and band edges above.", "The level (+1/−1) takes more than one electron at once (negative U), and there the charge 0 lies 0.69 eV higher.", "At a charge of +1, it has 2 N at 1.89 Å, and one F atom has moved 1.4 Å away from it. At a charge of −1, it has 1 N at 1.93 Å, 1 P at 2.11 Å and 1 F at 2.31 Å, and one F atom has moved 2.6 Å away from it.", "From its element at 0 K, whatever else that would form, it costs 0.43 eV less.", "Where Cu has a partly filled d or f shell, its levels are less sure, since r²SCAN misplaces such a shell. At a charge of −1, besides the usual starting structures, two of the structures began with this Cu in the void that it takes at a charge of +1, and one in another void that was used for the positive charges. At least one such run didn't settle, or rearranged the whole cell, and is left out. No such starting structure gave a lower state that holds its charge.", "With the Fermi level at the valence-band top, the formation energy is 2.04 eV at a charge of +3. By these runs that charge is never stable, and in a larger cell the defect may not keep it.", "F₂ and N₂ are taken as no richer than at 1000 K and 1 bar, and all else is at 0 K. With the Fermi level less than 0.76 eV above the valence-band top, or less than 0.75 eV below the conduction-band bottom, its energy is below zero, so it would form until it had pushed the Fermi level back.", "The size correction reaches 2.6 eV, so the energy at a charge of +2 is less sure. Only its likeliest places were calculated, so a lower one may have been missed. At a charge of −1 it has pushed one F so far that it may have taken that atom's site, and left that atom as the interstitial. The two may then cost less apart. Only the nearest neighbours are listed, so longer bonds may be left out. HSE06 often makes so wide a gap too narrow, by a few tenths of an eV or, in the widest, by over 2 eV, so levels may lie further from one edge or both than is given, and one just inside the true gap may be missed. The edges' error also passes into the formation energies of charged states, and of those with a shallow or localised carrier."]}, "run_times": {"this_property": ["Our DFT code, r²SCAN single point, 2 runs (8 atoms): 6 s (96 k-points) and 10 s (392 k-points) on 4 vCPUs (AMD EPYC).", "Our DFT code, r²SCAN single point with band energies, 2 runs (8 atoms, 96 k-points): 6 s (bands at 12 k-points) and 12 s (bands at 113 k-points) on 4 vCPUs (AMD EPYC).", "Our DFT code, HSE06 single point with band energies (8 atoms, 64 k-points, bands at 3 k-points): 26 s on 16 vCPUs (AMD EPYC).", "Our DFT code, r²SCAN single point with band energies (8 atoms, 180 k-points, bands at 4 k-points): 5 s on 4 vCPUs (AMD EPYC).", "Our DFT code, r²SCAN DFPT Γ-point phonons, permittivity and Born charges with their ground state (8 atoms, 96 k-points, further k-points of its own for the field's response): 13 s on 16 vCPUs (AMD EPYC).", "pydefect, finite-size charge corrections, 17 runs: 2 to 3 s each on 4 vCPUs, summing to 39 s.", "Our DFT code, r²SCAN+rVV10 single point, 6 runs (1 k-point): from 15 s (65 atoms, charged cell) to 69 s (65 atoms, spin-polarised, charged cell) on 4 vCPUs (Intel Xeon), summing to 3.5 min.", "Our DFT code, r²SCAN+rVV10 single point with band energies (8 atoms, 180 k-points, bands at 4 k-points): 10 s on 4 vCPUs (Intel Xeon).", "Its runs, timed or not, include those on the perfect crystal, and any on an element, but not those behind its hull of competing phases."]}}